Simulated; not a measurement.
{"formula": "CoRuSn4", "space_group": "I422", "property": "magnetic ground state among collinear orders", "method": {"name": "r²SCAN", "program": "dft", "known_error": "On metals of V to Ni other than oxides and halides in our tests, it told rightly whether a magnet has a net moment or is an antiferromagnet in 82 of 96, made strong magnets' net moments 14% too large on average, and gave moments to 13 of 22 that have no magnetic order. Its competing phases and elements may have used any of our builds. Put on one zero, their energies agreed within 0.13 meV per atom in nine of ten, but about one magnetic run in fifty ended in another state."}, "notes": ["The moments are spins alone, and a site's is that within a sphere whose radius is about 0.4 of its atom's shortest bond.", "The values with spin–orbit coupling rest on a further run, with no atom moved and the spins started along c. All the others leave it out.", "r²SCAN puts the magnetic metals Cr, Fe and Co too low in energy beside many of their compounds, so one that has been made can seem unstable, most of all where that element is among its competing phases. r²SCAN puts grey tin, the reference for Sn, about 0.1 eV per atom too far below white tin, the metal (against the real difference in Mehl et al., arXiv:2010.07168). So a metal's formation energy can be about 0.1 eV too high for each Sn atom, as our fit to measured intermetallics also finds, with a wide scatter. That changes its energy above the hull only where elemental Sn is a competing phase.", "Plain r²SCAN's moments in the antiferromagnetic metals that we tested were about right where the measured ones are large, but 1 to 2 μB too high where those are about 2 μB or less. Plain r²SCAN also gives moments, small or large, to many metals that have no magnetic order."], "caution": "Some of these results are doubtful; see the notes after them.", "structure": {"cell": {"a": 6.48, "c": 5.465}, "sites": [["Co", "2a", 0, 0, 0], ["Ru", "2b", 0, 0, 0.5], ["Sn", "8j", 0.1619, 0.6619, 0.25]], "relaxed_in": "r²SCAN", "starting_structure": "a calculated one, made by putting other elements into a structure from the Materials Project or the Crystallography Open Database and relaxing it with the learned potential PET-OMat"}, "values": {"magnetic_order": "antiferromagnetic", "kind_of_order_is_decided_in_this_method": true, "net_moment_μB_per_formula_unit": 0.0, "site_moments_μB": {"Co": [1.37, -1.37], "Ru": [0.17, -0.17]}, "with_spin_orbit": {"sizes_of_spin_moments_μB": {"Co": 1.36, "Ru": 0.17}}, "without_it_on_the_same_k_points": {"sizes_of_spin_moments_μB": {"Co": 1.37, "Ru": 0.17}}, "list_of_orders": [{"order": "the ground state's order (spins opposed in half of the Co–Co pairs at 5.33 Å and none at 5.47 Å)", "energy_meV_per_magnetic_atom": -103}, {"order": "spins opposed in half of the Co–Co pairs at 5.33 Å and all at 5.47 Å", "energy_meV_per_magnetic_atom": -50}, {"order": "spins opposed in all of the Co–Co pairs at 5.33 Å and none at 5.47 Å", "energy_meV_per_magnetic_atom": -14.3}, {"order": "parallel spins", "energy_meV_per_magnetic_atom": 0}]}, "ground_state": {"method": "r²SCAN", "program": "dft", "energy_above_hull_meV_per_atom": 86}, "notes_on_the_results": {"notes": ["By their coarse meshes of k-points, the list's energies can be several meV off.", "Spins are opposed in half of the Co–Co pairs at 5.33 Å and in none at 5.47 Å. The spins form alternating (110) layers, 4.6 Å apart.", "This is the lowest state found from 14 collinear starts. The list's distances and energies, per Co, are from rougher runs with fewer k-points, on one structure close to the final one. With the two compared states relaxed and with the full k-points, this state lies 68 meV per Co below parallel spins."]}}